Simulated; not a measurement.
{"formula": "KCuTiSeS2", "space_group": "P2_1/m", "property": "optical response and colour of a metal", "method": {"name": "r²SCAN", "program": "dft", "known_error": "In our tests on 21 metals, its reflectance near 633 nm missed the measured one by 4 percentage points in the median, but by 19 to 28 in copper, TiN and AuAl₂, and in an earlier test by 38 in VN."}, "notes": ["The spectrum is that of independent particles, without local fields or spin–orbit coupling. The free electrons' damping isn't calculated, but taken as 0.1 eV. The transitions between bands are smeared by 0.1 eV, and their lifetimes, which would smooth peaks and dips, are left out.", "A reflectance is a flat surface's at normal incidence, and the colour is that of its mirror reflection in daylight. They and ε are means over polarisations. The film is free-standing and has that mean ε, and the sunlight is AM1.5G. The sphere is far smaller than the wavelength, and a value for a range is a mean over photon energy. The dip is the lowest clear local minimum from 390 to 750 nm, and its place is only rough.", "The remaining notes are on the crystal's structure and ground state.", "r²SCAN puts Cu's and Ag's filled d levels too high, so such a compound's gap is typically 0.6 to 1.1 eV too narrow, and can close."], "values": {"unscreened_plasma_energy_of_free_electrons_eV": null, "polarisation_of_plasmon_and_onset": "none, as they are those of the mean ε", "lowest_plasmon_eV": null, "interband_onset_eV": null, "reflectance_percent": {"450 nm": 23, "550 nm": 33, "633 nm": 33, "650 nm": 33}, "permittivity_at_633_nm": {"ε1": 6.0, "ε2": 8.1}, "dip_in_reflectance": {"wavelength_nm": 420, "reflectance_percent": 21}, "interband_ε2": {"0.5 eV": 0.81, "0.75 eV": 1.1, "1 eV": 2.6, "1.25 eV": 4.4, "1.5 eV": 6.1, "2 eV": 7.4, "3 eV": 3.6, "5 eV": 6.1}, "colour_CIELAB": {"L*": 63, "a*": -6, "b*": 14, "C*": 15}, "sunlight_absorbed_by_an_opaque_piece_percent": 69, "daylight_through_a_10_nm_film_percent": 49, "width_of_hyperbolic_range_eV": 0.0, "absorption_of_a_small_sphere_in_water_um2_per_um3": {"400 to 700 nm": 13, "700 to 1350 nm": 2.5}, "mean_interband_ε2_from_800_to_2500_nm": 3.0}, "structure": {"cell": {"a": 8.21, "b": 3.656, "c": 9.285, "beta": 112.53}, "sites": [["K", "2e", 0.2263, 0.25, 0.244], ["Cu", "2e", 0.0809, 0.25, 0.6044], ["Ti", "2e", 0.6831, 0.25, 0.1577], ["Se", "2e", 0.754, 0.25, 0.4468], ["S", "2e", 0.1222, 0.25, 0.858], ["S", "2e", 0.5334, 0.25, 0.8683]], "relaxed_in": "r²SCAN", "starting_structure": "a calculated one from the Open Quantum Materials Database"}, "ground_state": {"method": "r²SCAN", "program": "dft", "energy_above_hull_meV_per_atom": 1, "magnetic_order": "none"}, "notes_on_the_results": {"notes": ["In this method it is a semimetal, whose few free carriers depend on how the Fermi level is smeared. Their plasma energy comes out about 0.3 eV (0.4 along b, 0.2 at 55° from a and 0.1 at 32° from c), which is too rough to count as a value, and the plasmon gets none either.", "Up to 8 eV, the mean ε₂ of the transitions between bands has local peaks of 8.8 at 1.8 eV, 6.9 at 3.8 eV and 6.8 at 5.2 eV. It is already over 1 at 0.3 eV, the lowest energy that is looked at, so no onset is given. But it falls under 1 higher up. Counting only energies below 5 eV, it stays there longest from 0.46 eV, and that stretch ends at 0.73 eV.", "At 633 nm, by axis, ε is 3.6 + 14i at 53° from a, 6.8 + 2.8i at 30° from c and 7.6 + 7.9i along b. Depending on the polarisation, the reflectance runs from 21 to 44%, a contrast of 23 points.", "Between 0.5 and 5 eV, a small sphere of it in water absorbs with its most prominent peak at 4.59 eV, where its cross-section for each volume is 41 μm² per μm³ and ε is 1.0 + 4.1i for the polarisation that absorbs most. The sphere's plasmon needs ε₁ near −3.5 and a small ε₂.", "From 2.42 eV to 2.54 eV, ε₁ is negative for one polarisation and positive for another, and that is the widest of several such stretches. But to count as hyperbolic it has to be larger in size than ε₂ in both, and no such range is 0.05 eV wide. Within that stretch it comes nearest at 2.48 eV, where ε is −0.46 + 7.7i at 40° from c and 6.4 + 2.5i at 17° from a."]}, "run_times": {"this_property": ["r²SCAN single point with independent-particle optics (12 atoms, 240 k-points, 120-point k-mesh for the optics, 152 bands, k·p interpolation between the k-points): 99 s on 16 vCPUs (Intel Xeon)."]}}